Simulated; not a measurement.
{"formula": "HgBrF5", "space_group": "C2/c", "property": "band gap", "method": {"name": "HSE06, without phonons or spin–orbit coupling, but for the values that name the coupling", "program": "dft", "known_error": "In our tests on 150 semiconductors to which it gave 1 to 4 eV, HSE06 missed the measured gap by 0.3 eV on average, and was up to about 1 eV too narrow in ionic ones."}, "notes": ["The change that spin–orbit coupling makes to the gap is from HSE06 made self-consistent with it.", "Coordinates of k are in the reciprocal axes of the conventional cell."], "values": {"band_gap_eV": 3.63, "gap_type": "indirect", "valence_top_at": "zone-boundary point k = (0, 1, 0)", "conduction_bottom_at": "Γ", "least_direct_gap_eV": 3.92, "least_direct_gap_at": "Γ", "band_gap_with_spin_orbit_eV": 3.59, "least_direct_gap_with_spin_orbit_eV": 3.89}, "structure": {"cell": {"a": 6.313, "b": 7.314, "c": 8.344, "beta": 93.99}, "sites": [["Hg", "4a", 0, 0, 0], ["Br", "4e", 0, 0.4727, 0.25], ["F", "4e", 0, 0.9519, 0.25], ["F", "8f", 0.1395, 0.2879, 0.3751], ["F", "8f", 0.1551, 0.3586, 0.8946]], "relaxed_in": "r²SCAN+rVV10", "starting_structure": "a calculated one from the Alexandria database"}, "ground_state": {"method": "r²SCAN+rVV10", "program": "dft", "energy_above_hull_meV_per_atom": 35, "band_gap_eV": 2.29, "band_gap_with_spin_orbit_eV": 2.25, "magnetic_order": "none"}, "notes_on_the_results": {"notes": ["The remaining notes are on the crystal's structure and ground state.", "The crystal's relaxation began in space group P-1 with 14 atoms in the primitive cell, and ended within 0.03 Å of the higher symmetry of space group C2/c."]}, "run_times": {"this_property": ["HSE06 single point with band energies, 2 runs (14 atoms): 11 s (18 k-points, bands at 1 k-point) and 30 s (60 k-points, bands at 6 k-points) on 16 vCPUs (Intel Xeon).", "HSE06+SOC single point with band energies (14 atoms, 18 k-points, bands at 1 k-point): 3.0 min on 16 vCPUs (Intel Xeon).", "Together these used 60 vCPU-minutes."]}}